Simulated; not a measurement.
{"formula": "LaZnSn", "space_group": "P6_3/mmc", "property": "Mössbauer parameters", "of": {"nucleus": "119Sn"}, "method": {"name": "r²SCAN", "program": "dft", "known_error": "In our tests its isomer shifts missed 27 measured ones by 0.12 mm/s on average, and its splittings were typically a quarter off, and too large for tin(II)."}, "notes": ["The parameters are for atoms at rest. Velocities are for the γ ray of 23.87 keV. The splitting has the sign of eQVzz, for the excited level's tabulated quadrupole moment Q of −132 mb (Stone, IAEA, INDC(NDS)-0833, 2021).", "The isomer shift is against CaSnO₃ or SnO₂, from the density at the nucleus by a straight line that is fitted to the measured shifts of 27 sites. How well it ranks similar crystals hasn't been tested.", "Spin–orbit coupling is left out, which can move the gradients at and beside Sn. In our tests it moved some heavy elements' by next to nothing, and Bi's in Bi₂Se₃ by over half."], "values": {"sites": {"Sn": {"isomer_shift_mm_per_s": 1.76, "quadrupole_splitting_mm_per_s": 0.57, "Vzz_1e21_V_per_m2": -6.83, "asymmetry": 0, "Vzz_axis": "along c"}}}, "structure": {"cell": {"a": 4.581, "c": 17.359}, "sites": [["La", "2a", 0, 0, 0], ["La", "2b", 0, 0, 0.25], ["Zn", "4f", "1/3", "2/3", 0.1557], ["Sn", "4f", "1/3", "2/3", 0.617]], "relaxed_in": "r²SCAN", "starting_structure": "a calculated one from the Materials Project"}, "ground_state": {"method": "r²SCAN", "program": "dft", "energy_above_hull_meV_per_atom": 0, "magnetic_order": "none"}, "notes_on_the_results": {"notes": ["By Löwdin's projections, Sn's valence shell holds 1.46 s and 3.51 p electrons, of which the p orbital along the axis of Vzz holds 1.18 electrons, and the two across it 1.16 each on average. These counts move charge from anions to cations, so they compare only between sites with like neighbours, and to about 0.03 electron. In our tests an imbalance of under 0.2 electron followed the gradient poorly. In a few test crystals an s electron was worth about +3.6 mm/s of shift, and a p electron −0.4."]}, "run_times": {"this_property": ["r²SCAN single point with electric field gradients (12 atoms, 784 k-points): 10 s on 16 vCPUs (AMD EPYC).", "r²SCAN single point with electric field gradients (12 atoms, 363 k-points): 19 s on 4 vCPUs (AMD EPYC).", "r²SCAN single point (12 atoms, 363 k-points): 27 s on 4 vCPUs (AMD EPYC).", "Together these used 5.7 vCPU-minutes."]}}